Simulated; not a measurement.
{"formula": "Hg3MnBr8", "space_group": "R-3m", "property": "orbital make-up of the electronic states", "method": {"name": "r²SCAN+U+rVV10 (U = 1.7 eV on Mn), with Löwdin's projections of the states", "program": "our DFT code", "known_error": "In our tests on eleven compounds of Cr to Ni, VASP's U, which acts on other orbitals than our DFT code's, gave the d states 1 to 9 points more of the valence edge, in one made the lowest empty state another band's, and moved the d states' centre up by up to 0.4 eV and the anion's p down by up to 0.6 in the five where those were compared, while another choice of orbitals often changes a share by 10 to 60% of itself."}, "notes": ["Our DFT code projects the states on free atoms' orbitals, made orthogonal by Löwdin's method, and our own script averages over energy, so counts and shares are approximate.", "A shell's centre is the mean energy of the middle 80% of its filled states, over all its element's atoms, and its marks are the means around their 10% and 90% points. Its count includes its share of the bonds, so a formally empty shell has one too.", "Energies are from the valence-band top, and states are counted down to −12 eV, or −17 for Hg 5d and Br 4p. A shell may have gaps between its marks, so its centre is a mean and needn't be a level. Weight in a distant band can pull a mark far out, and the centre too.", "The U lowers the filled states of the shell that it acts on and raises the empty ones, so these figures depend on its size.", "The shares of the highest filled and the lowest empty state are means over any states that are degenerate with them. Those within 0.3 eV can differ, since a flatter band nearby can outweigh that state.", "These states are calculated without spin–orbit coupling, which would split Br 4p and Hg 5d.", "The remaining notes are on the crystal's structure and ground state.", "In our tests on five chlorides and bromides, the gap in r²SCAN with a U was up to 1.5 eV too narrow.", "r²SCAN+U+rVV10 can choose the wrong magnetic order, or give one to a crystal that really has none."], "caution": "Some of these results are doubtful; see the notes after them.", "structure": {"cell": {"a": 7.995, "c": 18.806}, "sites": [["Hg", "9d", 0.5, 0, 0.5], ["Mn", "3b", 0, 0, 0.5], ["Br", "6c", 0, 0, 0.2512], ["Br", "18h", 0.1603, 0.8397, 0.5832]], "relaxed_in": "r²SCAN+U+rVV10 (U = 1.7 eV on Mn)", "starting_structure": "a calculated one from the Alexandria database"}, "values": {"filled_shells": {"Hg 5d": {"electrons_per_atom": 10.0, "centre_eV": -5.73, "lower_mark_eV": -6.0, "upper_mark_eV": -4.4}, "Mn 3d": {"electrons_per_atom": 5.2, "centre_eV": -3.15, "lower_mark_eV": -3.9, "upper_mark_eV": -1.1}, "Br 4p": {"electrons_per_atom": 5.5, "centre_eV": -1.84, "lower_mark_eV": -4.3, "upper_mark_eV": -0.4}}, "shares_within_0.3_eV_of_the_valence_band_top_percent": {"Br 4p": 86, "Mn 3d": 8, "Hg 5d": 6, "the rest": 1}, "shares_within_0.3_eV_of_the_conduction_band_bottom_percent": {"Br 4p": 34, "Mn 3d": 1, "the rest": 64}, "shares_of_the_highest_filled_state_percent": {"Br 4p": 79, "Mn 3d": 20, "the rest": 1}, "shares_of_the_lowest_empty_state_percent": {"Br 4p": 30, "Mn 3d": 1, "the rest": 68}}, "ground_state": {"method": "r²SCAN+U+rVV10", "program": "our DFT code", "energy_above_hull_meV_per_atom": 20, "magnetic_order": "antiferromagnetic"}, "notes_on_the_results": {"notes": ["The rest of the states lies in shells that aren't named, such as most elements' outer s, or in no orbital, as between the atoms. At the conduction-band bottom it is so large that the named shells are a poor description. Most metals' empty p shells aren't projected on, so their neighbours' counts and shares take in part of that weight.", "The remaining notes are on the crystal's structure and ground state.", "The spins lie 7.8 Å or more apart and hardly couple, so they would be paramagnetic at all but the lowest temperatures."]}, "run_times": {"this_property": ["Our DFT code, r²SCAN+U+rVV10 single point with density of states (24 atoms, 48 k-points, 245-point k-mesh for the density of states, spin-polarised): 2.7 min on 16 vCPUs (Intel Xeon)."]}}